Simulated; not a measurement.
{"reaction": "RhHCl2 → RhCl + HCl", "what": "Reductive elimination of H–Cl from dichlorohydridorhodium, in the gas", "about": "Each species is calculated as one uncharged molecule in vacuum, in its lowest form found, whatever its form in a real solid, liquid or vapour. Molecules are chosen to fill series, and some have never been made.", "series": ["Reductive elimination of H–Cl from MHCl2, in the gas", "Reductive elimination of H–X from RhHX2, in the gas"], "method": {"program": "The DFT code, in Gaussian basis sets, with all electrons and scalar relativity (X2C).", "structures": "Shapes, conformers and spins were searched with the learned potential OrbMol-v2. The lowest few of each spin were then relaxed in PBE0-D3(BJ), which also gave the harmonic vibrations. That used x2c-TZVPPall on C and H, and the energies' basis on other atoms.", "energies": "Single points on those structures, each with a search for lower electronic states, in x2c-TZVPPall (quadruple zeta from K on) with added diffuse functions, and with no counterpoise correction. Open shells are unrestricted, and so is a singlet where that lowers it. Each species has the spin that is lowest in ωB97M-V, which is the main method. ωB97M(2) is a double hybrid. Its second-order term can fail badly for a partly filled d shell, above all in the first row.", "CCSD(T)": "On restricted Hartree–Fock orbitals, in x2c-TZVPPall, plus MP2's change on going to x2c-QZVPPall with added diffuse functions. Hf to Hg instead have cc-pwCVTZ-PP and cc-pwCVQZ-PP, with core potentials. The valence is correlated, with any shells just under it, and the rest is frozen. It isn't extrapolated to a complete basis. Where CCSD(T)'s reference wasn't Hartree–Fock's lowest determinant, both runs of MP2 kept that reference, by maximum overlap. ", "thermal_terms": "An ideal gas at 1 bar, of rigid rotors with PBE0-D3(BJ)'s unscaled harmonic vibrations. The entropy of modes under about 100 cm⁻¹ is damped by Grimme's formula. Only one conformer counts, so entropies and free energies of floppy molecules are rough. All the methods share these terms, and the spin–orbit shift.", "charges_and_bond_orders": "Intrinsic charges and spin populations come from the DFT code's own form of intrinsic atomic orbitals, and bond orders are Wiberg–Mayer indices in similar orbitals.", "spin_orbit_coupling": "Its shift is that of self-consistent two-component PBE0, in a triple-zeta basis with spin–orbit core potentials on heavy atoms. A light degenerate radical has its first-order lowering instead, and a free F, Cl or Br atom has its hydride's shift plus that lowering (an atom's from the DFT code's built-in PBE atom)."}, "check_against_measurements": "This reaction counts as unchecked, as the check had too few cases like it. On 16 measured enthalpies of reductive elimination (of H2, CH4, SiH4 or a halogen, mostly from groups 13 and 14), ωB97M-V is off by a mean of 11 kJ/mol (3.7%), and passes the marks that were set beforehand.", "check_of_the_search": "Of 139 random reactions that were searched again, with 2.5 times the effort and other random starts, 0 of 263 species and 2 of 32 saddles came out over 4 kJ/mol lower. The largest fall in a barrier was 41 kJ/mol (13%). The reaction enthalpies moved by a mean of 0.1 kJ/mol (0.04%). That leaves out 1 whose repeat hadn't ended.", "doubts": ["RhCl has a degenerate ground state, whose spin–orbit lowering (about 14 kJ/mol to first order) is treated only roughly, and may be missed in part or wholly. Every method shares that error.", "Some of these results are doubtful; see the notes after them."], "products_less_reactants": {"enthalpy_at_298_K_kJ_per_mol": {"ωB97M-V": 91.3, "PBE0-D3(BJ)": 118.3, "r²SCAN-D4": 166.7, "ωB97M(2)": 112.8, "CCSD(T)": 121.9}, "agreement": "The 5 values agree on its sign. They span 75 kJ/mol, or 83% of ωB97M-V's.", "its_parts_kJ_per_mol": {"ωB97M-V electronic energy": 92.8, "spin–orbit shift": -1.5, "PBE0-D3(BJ) zero-point energy": -2.3, "heating to 298 K": 2.2}, "PBE0-D3(BJ)_entropy_at_298_K_J_per_mol_K": 122, "ωB97M-V_Gibbs_energy_at_1_bar_kJ_per_mol": {"298 K": 55, "500 K": 29, "700 K": 3}, "D3(BJ)_dispersion's_part_of_PBE0's_value_kJ_per_mol": 4.2}, "barrier": {"path": "One step, in the reactant's spin, in which a hydrogen moves from the centre to the ligand, which leaves. No other mechanism was searched, and one may be faster.", "no_result": "The learned potential OrbMol-v2 found a saddle point, but neither PBE0-D3(BJ) nor ωB97M-V gave one from it that joins these reactants and products. That doesn't show that there is none."}, "species": [{"species": "RhHCl2", "name": "dichlorohydridorhodium", "formula": "HCl2Rh", "spin": "triplet", "⟨S²⟩_in_ωB97M-V": 2.01, "spins_tried": ["singlet", "triplet", "quintet"], "electronic_energies_of_other_low_spins_over_this_one_kJ_per_mol": {"singlet": {"ωB97M-V": 7.0, "PBE0-D3(BJ)": 19.3, "r²SCAN-D4": 25.5, "ωB97M(2)": 3.0}}, "starts_relaxed": {"by the learned potential": 42, "by DFT, until clearly higher": 15}, "in_PBE0-D3(BJ)": {"bonds_to_the_centre": [{"ligand": "H", "count": 1, "distances_Å": {"Rh–H": 1.519}, "bond_order": 0.83, "relaxed_force_constant_N_per_m": 289, "ligand's_intrinsic_charge_e": 0.04}, {"ligand": "Cl", "count": 2, "distances_Å": {"Rh–Cl": 2.18}, "bond_order": 0.83, "relaxed_force_constant_N_per_m": 240, "ligand's_intrinsic_charge_e": -0.36}], "angles_degrees": {"Cl–Rh–Cl": [176], "Cl–Rh–H": [88, 96]}, "centre's_charge_e": {"intrinsic": 0.69, "Bader": 0.76}, "centre's_intrinsic_spin_population": 1.54, "dipole_moment_D": 0.28, "highest_filled_level_eV": -7.97, "orbital_gap_eV": 2.96, "zero_point_energy_kJ_per_mol": 22.3, "entropy_at_298_K_J_per_mol_K": 316, "strongest_harmonic_infrared_bands_[cm⁻¹,km/mol]": [[338, 1], [437, 142], [559, 1], [2223, 1]], "atoms_Å": "Rh 0.000 0.000 0.000; H 0.797 -0.816 -1.003; Cl 0.625 1.779 -1.093; Cl -0.696 -1.692 1.181"}}, {"species": "RhCl", "name": "rhodium monochloride", "formula": "ClRh", "spin": "triplet", "⟨S²⟩_in_ωB97M-V": 2.003, "spins_tried": ["singlet", "triplet", "quintet"], "electronic_energies_of_other_low_spins_over_this_one_kJ_per_mol": {"broken-symmetry singlet (a mixture of spins, with ⟨S²⟩ = 0.87 in ωB97M-V)": {"ωB97M-V": 24.2, "PBE0-D3(BJ)": 27.8, "r²SCAN-D4": 34.1, "ωB97M(2)": 26.7}}, "starts_relaxed": {"by the learned potential": 26, "by DFT, until clearly higher": 3}, "in_PBE0-D3(BJ)": {"bonds_to_the_centre": [{"ligand": "Cl", "count": 1, "distances_Å": {"Rh–Cl": 2.256}, "bond_order": 0.77, "relaxed_force_constant_N_per_m": 198, "ligand's_intrinsic_charge_e": -0.54}], "centre's_charge_e": {"intrinsic": 0.54, "Bader": 0.55}, "centre's_intrinsic_spin_population": 1.95, "dipole_moment_D": 5.04, "highest_filled_level_eV": -6.71, "orbital_gap_eV": 3.44, "zero_point_energy_kJ_per_mol": 2.1, "entropy_at_298_K_J_per_mol_K": 251, "strongest_harmonic_infrared_bands_[cm⁻¹,km/mol]": [[357, 28]], "atoms_Å": "Rh 0.000 0.000 0.000; Cl -1.455 -1.670 -0.430"}}, {"species": "HCl", "name": "hydrogen chloride", "formula": "HCl", "smiles": "Cl", "spin": "singlet"}], "notes_on_the_results": {"doubts": ["ωB97M-V's reaction energy is 31 kJ/mol below CCSD(T)'s 123 (both electronic), so the main value is unsure.", "In ωB97M-V the singlet of RhHCl2 is only 7 kJ/mol higher, which is too little to be sure of its spin.", "CCSD(T) is unsure for RhHCl2, whose T1 diagnostic is 0.041.", "The DFT code warned of RhHCl2 in CCSD(T) (reference not lowest), so that method's value is less sure."]}, "run_times": ["search over shapes, conformers and spins, with the learned potential OrbMol-v2, 3 runs (2 to 4 atoms): 9 to 50 s each on 4 vCPUs (AMD EPYC, Intel Xeon).", "PBE0-D3(BJ) relaxations and vibrations, in the DFT code, 3 runs (2 to 4 atoms): 4 to 1,254 s each on 4 vCPUs (AMD EPYC).", "single points in four functionals, with PBE0's charges and bond orders, in the DFT code, 5 runs (2 to 4 atoms): 8 to 144 s each on 4 vCPUs (AMD EPYC).", "PBE0 single points without and with spin–orbit coupling, in the DFT code, 3 runs (2 to 4 atoms): 3 to 32 s each on 4 vCPUs (AMD EPYC).", "CCSD(T) in a triple-zeta basis, and MP2 in a quadruple-zeta one, in the DFT code, 2 runs (4 atoms): 124 to 164 s each on 8 vCPUs (AMD EPYC).", "CCSD(T) in a triple-zeta basis, and MP2 in a quadruple-zeta one, in the DFT code, 2 runs (2 atoms): 3 to 77 s each on 4 vCPUs (AMD EPYC).", "search for the saddle point, with the learned potential OrbMol-v2 (4 atoms): 60 s on 4 vCPUs (AMD EPYC).", "PBE0-D3(BJ) saddle search and vibrations, in the DFT code (4 atoms): 80 s on 4 vCPUs (AMD EPYC).", "ωB97M-V saddle search, relaxations and vibrations, in the DFT code (4 atoms): 2,107 s on 4 vCPUs (AMD EPYC)."]}